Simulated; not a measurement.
{"title": "Selective deposition: binding and first reactions of SiMe₃(NMe₂) [(dimethylamino)trimethylsilane] on amorphous TiO₂ with 4.1 OH per nm²", "notation": "A star marks what is bound to the surface. Me is methyl and NMe₂ is dimethylamido.", "series": [{"series": "Selective deposition: SiMe₃(NMe₂) [(dimethylamino)trimethylsilane] on each surface", "what_changes": "the surface"}, {"series": "Selective deposition: each inhibitor on amorphous TiO₂ with 4.1 OH per nm²", "what_changes": "the inhibitor"}], "method": {"slab": "The slab is a free film of fixed area, which a learned potential quenched from the melt and r²SCAN+rVV10 relaxed. Its lower part is held, and its back is bare. r²SCAN+rVV10 chose the places of three split water molecules on top, and found none of the potential's annealed forms lower. For this record DFT relaxed all but the 47 held atoms of the slab's 117 (Ti₃₆H₆O₇₅), in a periodic cell of 13.00 by 13.00 Å at 120° (1.46 nm²) that is 32.5 Å high.", "dft": "Plane-wave PAW DFT, with a cutoff of 540 eV (around which the plane waves fade out), the Γ point alone, Gaussian smearing of 0.01 eV and a dipole correction. Each gas is one molecule in a box, at the same cutoff. Structures were converged on r²SCAN+rVV10's own forces, to 0.03 eV/Å unless a doubt says otherwise, by our optimiser, in which a learned potential only chooses the next point. Each energy is then a single point with a search for lower electronic states, magnetic ones included. The values in HSE06-D3(BJ), optB88-vdW, rev-vdW-DF2 and ωB97M-V are such single points on r²SCAN+rVV10's structures, and not those methods' own minima or saddles. ωB97M-V was run only where r²SCAN+rVV10 gives the slab a gap of over 1.2 eV in all the states concerned.", "search_for_poses": "Poses of the whole molecule were proposed by the learned potential PET-MAD-S 1.6.0 and another learned potential, from 240 starts and by brief heating. DFT relaxed 7 of the lowest. The bound state is the lowest that stayed whole, of those and of the reactions' own starts, and a lower one may exist.", "search_for_reactions": "The sorts of reaction were chosen by rule, from the molecule's groups and the face's sites. Each was searched with the potential PET-MAD (PET-MAD-S 1.6, learned from r²SCAN without spin), with D3(BJ) added, from many docked starts at a few sites of each kind and from the lowest poses, by climbing from half-made bonds and by driving them. A second search with a learned potential proposed further paths. DFT followed the likeliest paths of the likeliest sorts, going by their tops and by how firmly their products are held. A product is its own path's, and a lower one may lie at another site. A saddle has a negative curvature in DFT, and was followed down on both sides. No barrier was searched for between the gas, the bound state and a path's own start, unless its outcome or doubts say so. A lower path, or another reaction altogether, may exist.", "warnings": "The optimiser's points go through the program's interface for dynamics, which can warn of a trajectory's energy whenever the search jumps to an unrelated structure. A real change of electronic state at a given structure shows against its single point, and is then listed as a doubt.", "states": "All of these are r²SCAN+rVV10's, unless a key names another method. An atom's number is its place in the cell, and a bonded neighbour is any atom within about 1.3 times the sum of the covalent radii, which at a saddle can be a mere contact. Energies count from the surface before the step, with any arriving gas far away. An imaginary wavenumber is from DFT's curvature along a direction that the optimiser's model gave, so its size is a lower limit. A slab's gap and edges are those of the whole thin slab at its k-points, surface states and underside included, so they aren't the material's own. Where a molecule has no bound empty level, its LUMO is a state of its box. The dipole is the whole cell's, and is positive where its positive end is on top. Lists of vibrations hold the other atoms still, and so can give a smaller imaginary one. Positions are those of the molecule and the atoms that hold it, with the vacuum along +z."}, "known_errors": ["This method's transition states missed our check against measurements: r²SCAN+rVV10 put 18 of 19, mostly of small molecules on silicon and metals, lower against the gas than experiments do, and was off by 0.38 eV on average (76% of their mean size, or 3.7 decades in a rate at 250 °C), and rev-vdW-DF2 by 0.30 eV (59%). A second check judged r²SCAN+rVV10's mean errors by pass marks that we fixed beforehand. Its measurements are mostly of small molecules, and its desorptions mostly of weakly bound ones, near 200 K. The 55 free-energy barriers to desorption from metals were 22% off, mostly too high, which passes, but is no better than guessing one value for all (rev-vdW-DF2 was 30% off, mostly too low, and misses). Without Au and Ag r²SCAN+rVV10's error is 32%, which would miss. The 31 on bare oxides and graphite were 18% off, which passes (rev-vdW-DF2 was 29% off, and misses). The 20 prefactors of desorption were 1.5 decades off, mostly too high, which only just passes, but is no better than guessing one value for all. The 16 free-energy barriers to a first reaction on metals were 26% off, mostly too low, which misses (rev-vdW-DF2 was 26% off, mostly too low, and misses). The 14 free-energy barriers to a layer's decomposition on metals were 51% off, mostly too high, which misses, and is no better than guessing one value for all (rev-vdW-DF2 was 50% off, and misses). The worst was four times too high, in a perfect layer that left its fragments no free site, and 3 more layers gave no value. The 10 chances that a precursor reacts at a collision were 4.2 decades off, too high in 8, which misses, and is no better than guessing one value for all (rev-vdW-DF2 was 4.0 decades off, too high in 8, and misses). About half of those references are our estimates from the dose that saturates a face, whereas the calculation is for its best site. The 12 chances that H₂ or CH₄ reacts at a collision with a metal were 1.6 decades off, too high in 12, which passes (rev-vdW-DF2 was 1.0 decades off, too high in 10, and passes). The 43 full layers' densities were 27% off, which misses. On metals the outcome was right for 42 of 43 molecules that react on heating, and 18 of 27 that leave whole, which misses. Another 5 of its slowest cases hadn't ended. No rate was checked for a precursor of Mo, Ru or Hf, on a native oxide, or for any precursor on a layer.", "In r²SCAN+rVV10, 39 bound states moved by 0.02 eV on average (1% of the binding), and by 0.2 eV at most. The tops of 34 fastest reactions moved by 0.11 eV (11% of the barrier): four were lower by 0.1 to 0.5 eV, and three were higher, the worst by 0.8 and 1.2 eV. Once a slower reaction's top fell by 0.5 eV, which made it the fastest. Both searches share their potentials and their rules for sites, so they can miss the same path.", "Outside the rates, energies are electronic ones, extrapolated to no smearing, with no zero-point, thermal or entropy terms and no spin–orbit coupling. They hold for this slab and coverage, and the slab's size wasn't varied for this case.", "The face is one ideal slab, without steps, defects or impurities other than any that its description names, and it carries one such molecule in each cell.", "These are calculated steps on ideal slabs, and no forecast of whether or where a film grows, even where the methods agree. A rule that we built on such steps called 22 of 50 published cases of selective deposition rightly (44%), where always saying “no selectivity” gets 25."], "binding": {"value": {"quantity": "adsorption energy, which is negative where it binds. With its sign turned it's the barrier to desorption, if none lies in the way of adsorption", "eV": {"r²SCAN+rVV10": -1.22, "HSE06-D3(BJ)": -1.28, "optB88-vdW": -1.27, "rev-vdW-DF2": -0.99, "ωB97M-V": -1.29}, "agreement": "The slab's 5 methods with dispersion agree on the sign, and span 0.30 eV, or 25% of r²SCAN+rVV10's value."}, "relaxed_poses_above_the_lowest_in_r²SCAN+rVV10_eV": "0.00 (it reacted), 0.00 (it reacted), 0.06 (it reacted), 0.40, 0.41, 0.48 (it reacted), 0.79. These are the relaxations' own energies, before any search for a lower magnetic state.", "held_by": "1 bond between its N and the face's Ti", "shortest_distances_Å": {"its N to the face's Ti": 2.36}, "its_most_stretched_bond": "Si–N, by 5%", "states": {"the surface alone": {"bonded_neighbours_Å": {"Ti28": "O89 1.78, O38 1.84, O14 1.85, O102 2.05, O112 2.06", "Ti100": "O11 1.80, O115 1.81, O89 1.87, O71 1.91, O50 2.20"}, "bader_charges_e": {"Ti28": 2.32, "Ti100": 2.33}, "gap_eV": {"r²SCAN+rVV10": 3.22, "HSE06-D3(BJ)": 4.4}, "band_edges_from_the_vacuum_eV": {"r²SCAN+rVV10": {"highest_filled": -7.81, "lowest_empty": -4.6}, "HSE06-D3(BJ)": {"highest_filled": -8.55, "lowest_empty": -4.15}}, "dipole_e_Å": 0.3}, "the free molecule": {"bonded_neighbours_Å": {"Si118": "N132 1.73, C119 1.87, C123 1.87, C127 1.88", "N132": "C131 1.45, C133 1.45, Si118 1.73", "H135": "C131 1.10"}, "bader_charges_e": {"Si118": 3.02, "N132": -1.51, "H135": -0.01}, "homo_lumo_gap_eV": {"r²SCAN+rVV10": 4.76, "HSE06-D3(BJ)": 5.12}}, "the bound molecule": {"bonded_neighbours_Å": {"Ti28": "O89 1.77, O14 1.84, O38 1.85, O102 2.04, O112 2.06", "Ti100": "O115 1.81, O89 1.88, O11 1.88, O71 1.93, O50 2.29, N132 2.36", "Si118": "N132 1.83, C123 1.86, C127 1.86, C119 1.88", "N132": "C133 1.48, C131 1.48, Si118 1.83, Ti100 2.36", "H135": "C131 1.09"}, "bader_charges_e": {"Ti28": 2.31, "Ti100": 2.35, "Si118": 2.98, "N132": -1.44, "H135": 0.02, "sum over the atoms from the gas": 0.12}, "gap_eV": {"r²SCAN+rVV10": 2.72, "HSE06-D3(BJ)": 3.85}, "dipole_e_Å": 0.78}}, "vibrations": {"method": "r²SCAN+rVV10, harmonic, with imaginary wavenumbers written as negative", "moving_atoms": "C5H15NSi", "zero_point_energy_less_the_reactants_eV": 0.09, "wavenumbers_per_cm": [3156, 3141, 3128, 3115, 3107, 3102, 3099, 3091, 3089, 3074, 3024, 3023, 3022, 3015, 2990, 1511, 1495, 1492, 1478, 1464, 1456, 1451, 1448, 1445, 1443, 1435, 1421, 1278, 1270, 1266, 1244, 1176, 1121, 1106, 1033, 907, 860, 856, 854, 779, 760, 700, 689, 684, 664, 585, 448, 372, 351, 308, 305, 267, 237, 229, 223, 220, 193, 180, 171, 157, 125, 101, 82, 62, 57, 34]}, "positions_Å": "O11 -1.15 9.07 13.92; O14 3.49 10.52 14.01; Ti28 2.70 10.09 15.61; O38 3.96 9.00 16.42; O50 0.50 6.90 13.86; O71 -1.74 6.92 15.54; O89 1.37 8.94 15.33; Ti100 -0.39 8.29 15.45; O102 1.35 11.62 15.62; O112 3.33 11.63 16.82; O115 -1.05 9.49 16.64; Si118 -0.82 6.20 18.29; C119 -0.03 5.75 19.94; H120 0.10 6.61 20.60; H121 -0.69 5.05 20.45; H122 0.94 5.26 19.83; C123 -2.26 7.32 18.63; H124 -2.87 6.87 19.41; H125 -2.88 7.48 17.75; H126 -1.93 8.30 19.00; C127 -1.31 4.59 17.50; H128 -1.53 4.68 16.44; H129 -2.22 4.22 17.99; H130 -0.54 3.82 17.63; C131 1.18 7.99 18.16; N132 0.45 7.04 17.28; C133 1.42 6.06 16.74; H134 0.51 8.77 18.51; H135 2.01 8.44 17.61; H136 1.62 7.47 19.02; H137 0.90 5.31 16.14; H138 1.97 5.56 17.54; H139 2.14 6.58 16.10"}, "reactions": [{"sort": "exchange of its NMe₂ with the face's O–H", "equation": "O–H* + SiMe₃(NMe₂) → O–SiMe₃* + HNMe₂", "reacting_bonds": {"where_the_path's_search_began": "at an OH bonded to one Ti, with that group's own hydrogen", "bonds_to_form": ["H116–N132", "Si118–O115"], "bonds_to_break": ["O115–H116"], "bonds_free_to_break_or_stay": ["Si118–N132"]}, "outcome": "One saddle was found on the path. At the path's start a proton had already moved. Driven back in DFT, that met no clear barrier.", "values": [{"quantity": "barrier, from the bound molecule to the highest saddle", "eV": {"r²SCAN+rVV10": 0.41, "HSE06-D3(BJ)": 0.36, "optB88-vdW": 0.25, "rev-vdW-DF2": 0.26}, "agreement": "The slab's 4 methods with dispersion span 0.16 eV, or 39% of r²SCAN+rVV10's value."}, {"quantity": "energy of the highest saddle, from the reactants apart", "eV": {"r²SCAN+rVV10": -0.81, "HSE06-D3(BJ)": -0.92, "optB88-vdW": -1.01, "rev-vdW-DF2": -0.74}, "agreement": "The slab's 4 methods with dispersion agree on the sign, and span 0.27 eV, or 33% of r²SCAN+rVV10's value."}, {"quantity": "reaction energy with all the products on the surface, from the reactants apart", "eV": {"r²SCAN+rVV10": -1.62, "HSE06-D3(BJ)": -1.78, "optB88-vdW": -1.77, "rev-vdW-DF2": -1.46}, "agreement": "The slab's 4 methods with dispersion agree on the sign, and span 0.32 eV, or 20% of r²SCAN+rVV10's value."}, {"quantity": "reaction energy with the by-product in the gas, from the reactants apart", "eV": {"r²SCAN+rVV10": -1.23, "HSE06-D3(BJ)": -1.38, "optB88-vdW": -1.32, "rev-vdW-DF2": -1.14}, "agreement": "The slab's 4 methods with dispersion agree on the sign, and span 0.24 eV, or 20% of r²SCAN+rVV10's value."}, {"quantity": "desorption energy of the by-product, which includes the surface's relaxation afterwards, with no barrier searched for", "eV": {"r²SCAN+rVV10": 0.4, "HSE06-D3(BJ)": 0.39, "optB88-vdW": 0.45, "rev-vdW-DF2": 0.32}, "agreement": "The slab's 4 methods with dispersion agree on the sign, and span 0.13 eV, or 32% of r²SCAN+rVV10's value."}], "notes": ["Where two minima follow each other on the path, the saddle between them wasn't located. They can differ in conformation or in bonding."], "states": [{"state": "the path's start", "is": "a minimum", "energy_eV": -1.17, "lengths_Å": {"H116–N132": 1.1, "Si118–O115": 3.51, "O115–H116": 1.47, "Si118–N132": 1.84}, "bonded_neighbours_Å": {"O115": "Ti100 1.68", "H116": "N132 1.10", "Si118": "N132 1.84, C123 1.85, C119 1.86, C127 1.86", "N132": "H116 1.10, C131 1.48, C133 1.48, Si118 1.84"}, "bader_charges_e": {"O115": -1.05, "H116": 0.54, "Si118": 2.98, "N132": -1.41, "sum over the atoms from the gas": 0.33}, "gap_eV": {"r²SCAN+rVV10": 2.99, "HSE06-D3(BJ)": 4.2}, "dipole_e_Å": 1.01}, {"state": "the saddle", "is": "a saddle", "energy_eV": -0.81, "lengths_Å": {"H116–N132": 1.02, "Si118–O115": 2.14, "O115–H116": 1.97, "Si118–N132": 1.94}, "angles_deg": {"O115–H116–N132": 109, "Si118–N132–H116": 103, "H116–O115–Si118": 71, "N132–Si118–O115": 75}, "imaginary_wavenumber_per_cm": 69, "bonded_neighbours_Å": {"O115": "Ti100 1.69, Si118 2.14", "H116": "N132 1.02", "Si118": "C123 1.87, C119 1.87, C127 1.91, N132 1.94, O115 2.14", "N132": "H116 1.02, C133 1.48, C131 1.49, Si118 1.94"}, "bader_charges_e": {"O115": -1.11, "H116": 0.44, "Si118": 2.98, "N132": -1.28}, "gap_eV": {"r²SCAN+rVV10": 2.49, "HSE06-D3(BJ)": 3.55}, "dipole_e_Å": 0.54}, {"state": "intermediate 1", "is": "a minimum", "energy_eV": -0.82, "lengths_Å": {"H116–N132": 1.02, "Si118–O115": 1.94, "O115–H116": 2.05, "Si118–N132": 1.98}}, {"state": "the path's end", "is": "a minimum", "energy_eV": -1.62, "lengths_Å": {"H116–N132": 1.01, "Si118–O115": 1.67, "O115–H116": 2.14, "Si118–N132": 3.65}, "bonded_neighbours_Å": {"O115": "Si118 1.67, Ti100 1.79", "H116": "N132 1.01", "Si118": "O115 1.67, C119 1.86, C127 1.86, C123 1.86", "N132": "H116 1.01, C131 1.45, C133 1.45"}, "bader_charges_e": {"O115": -1.38, "H116": 0.37, "Si118": 3.04, "N132": -1.05}, "gap_eV": {"r²SCAN+rVV10": 0.94, "HSE06-D3(BJ)": 2.0}, "dipole_e_Å": 0.42}, {"state": "the surface after the step", "is": "a minimum", "lengths_Å": {"Si118–O115": 1.66}, "bonded_neighbours_Å": {"O115": "Si118 1.66, Ti100 1.79", "Si118": "O115 1.66, C123 1.86, C127 1.87, C119 1.87"}, "bader_charges_e": {"O115": -1.38, "Si118": 3.05}, "gap_eV": {"r²SCAN+rVV10": 2.89, "HSE06-D3(BJ)": 3.99}, "band_edges_from_the_vacuum_eV": {"r²SCAN+rVV10": {"highest_filled": -7.32, "lowest_empty": -4.43}, "HSE06-D3(BJ)": {"highest_filled": -7.97, "lowest_empty": -3.98}}, "dipole_e_Å": 0.44}, {"state": "the leaving gas", "is": "a molecule of C₂H₇N", "lengths_Å": {"H116–N132": 1.01}, "bonded_neighbours_Å": {"H116": "N132 1.01", "N132": "H116 1.01, C133 1.45, C131 1.45"}, "bader_charges_e": {"H116": 0.34, "N132": -1.03}, "homo_lumo_gap_eV": {"r²SCAN+rVV10": 5.15, "HSE06-D3(BJ)": 5.6}}], "vibrations_at_its_top": {"method": "r²SCAN+rVV10, harmonic, with imaginary wavenumbers written as negative", "moving_atoms": "C5H16NOSi", "zero_point_energy_less_the_reactants_eV": 0.17, "wavenumbers_per_cm": [3387, 3151, 3143, 3137, 3135, 3126, 3124, 3100, 3089, 3086, 3077, 3045, 3040, 3025, 3017, 3006, 1507, 1500, 1491, 1482, 1467, 1465, 1454, 1453, 1448, 1444, 1441, 1438, 1424, 1279, 1273, 1270, 1267, 1248, 1132, 1076, 1059, 1027, 912, 873, 865, 836, 808, 775, 728, 699, 693, 644, 616, 523, 449, 356, 329, 316, 295, 284, 268, 257, 241, 233, 218, 178, 168, 114, 110, 88, 68, 49, 45, 36, 26, -61]}, "positions_Å": {"the saddle": "Ti100 -0.40 8.32 15.44; O115 -0.91 9.24 16.76; H116 -1.76 10.82 15.94; Si118 -1.61 10.55 18.31; C119 -2.63 9.09 18.89; H120 -2.61 8.23 18.22; H121 -2.21 8.77 19.85; H122 -3.66 9.38 19.08; C123 0.20 10.74 18.69; H124 0.33 11.06 19.73; H125 0.64 11.52 18.06; H126 0.77 9.83 18.52; C127 -2.32 11.92 19.42; H128 -1.76 12.86 19.37; H129 -2.23 11.57 20.46; H130 -3.38 12.16 19.28; C131 -3.70 11.04 16.48; N132 -2.26 11.34 16.66; C133 -1.98 12.78 16.48; H134 -3.83 9.96 16.38; H135 -4.08 11.55 15.60; H136 -4.25 11.40 17.35; H137 -0.93 12.98 16.69; H138 -2.60 13.36 17.17; H139 -2.23 13.07 15.46", "the surface after the step": "Ti100 -0.50 8.40 15.33; O115 -1.16 9.51 16.56; Si118 -2.14 10.67 17.25; C119 -3.92 10.20 16.97; H120 -4.16 9.18 17.30; H121 -4.57 10.90 17.50; H122 -4.15 10.26 15.90; C123 -1.72 10.72 19.06; H124 -2.35 11.45 19.59; H125 -0.68 11.01 19.21; H126 -1.88 9.75 19.53; C127 -1.84 12.32 16.45; H128 -0.83 12.69 16.64; H129 -2.54 13.06 16.86; H130 -2.00 12.30 15.37"}}, {"sort": "a reaction in which the face's O–H bond parts", "equation": "SiMe₃(NMe₂) → SiC₅H₁₅N(H)*, with what it took from the face in brackets", "reacting_bonds": {"where_the_path's_search_began": "as in a pose that reacted while it was relaxed", "bonds_to_form": ["N132–H111"], "bonds_to_break": ["O81–H111"]}, "outcome": "No barrier was found along this path. DFT followed it downhill to the reacted state. It starts 0.21 eV below the reactants apart, with the gas's nearest atom 2.4 Å from one of the surface's.", "values": [{"quantity": "reaction energy with all the products on the surface, from the reactants apart", "eV": {"r²SCAN+rVV10": -1.56, "HSE06-D3(BJ)": -1.77, "optB88-vdW": -1.8, "rev-vdW-DF2": -1.48, "ωB97M-V": -1.65}, "agreement": "The slab's 5 methods with dispersion agree on the sign, and span 0.32 eV, or 21% of r²SCAN+rVV10's value."}], "states": [{"state": "the path's end", "is": "a minimum", "energy_eV": -1.56, "lengths_Å": {"N132–H111": 1.04, "O81–H111": 1.88}, "bonded_neighbours_Å": {"O81": "Ti73 1.67", "H111": "N132 1.04", "N132": "H111 1.04, C133 1.49, C131 1.49, Si118 1.88"}, "bader_charges_e": {"O81": -1.03, "H111": 0.48, "N132": -1.34, "sum over the atoms from the gas": 0.42}, "gap_eV": {"r²SCAN+rVV10": 3.21, "HSE06-D3(BJ)": 4.38}, "dipole_e_Å": 1.08}]}, {"sort": "scission of its Si–NMe₂ bond", "equation": "SiMe₃(NMe₂) → SiMe₃* + NMe₂*", "reacting_bonds": {"where_the_path's_search_began": "with the molecule's Si brought to an OH bonded to one Ti, and its N to a Ti atom bonded to five O, across the bond between those", "bonds_to_form": ["Si118–O115", "N132–Ti100"], "bonds_to_break": ["Si118–N132"], "bonds_free_to_break_or_stay": ["O115–Ti100"]}, "outcome": "One saddle was found on the path. The product has a lower form, which a learned potential found and DFT relaxed, and the way to it wasn't calculated. The reaction energy is that form's.", "values": [{"quantity": "barrier, from the bound molecule to the highest saddle", "eV": {"r²SCAN+rVV10": 0.91, "HSE06-D3(BJ)": 0.92, "optB88-vdW": 0.94, "rev-vdW-DF2": 0.88, "ωB97M-V": 1.0}, "agreement": "The slab's 5 methods with dispersion span 0.12 eV, or 13% of r²SCAN+rVV10's value."}, {"quantity": "energy of the highest saddle, from the reactants apart", "eV": {"r²SCAN+rVV10": -0.31, "HSE06-D3(BJ)": -0.35, "optB88-vdW": -0.33, "rev-vdW-DF2": -0.11, "ωB97M-V": -0.28}, "agreement": "The slab's 5 methods with dispersion agree on the sign, and span 0.24 eV, or 77% of r²SCAN+rVV10's value."}, {"quantity": "reaction energy with all the products on the surface, from the reactants apart", "eV": {"r²SCAN+rVV10": -1.31, "HSE06-D3(BJ)": -1.46, "optB88-vdW": -1.43, "rev-vdW-DF2": -1.13, "ωB97M-V": -1.28}, "agreement": "The slab's 5 methods with dispersion agree on the sign, and span 0.33 eV, or 25% of r²SCAN+rVV10's value."}], "states": [{"state": "the saddle", "is": "a saddle", "energy_eV": -0.31, "lengths_Å": {"Si118–O115": 1.89, "N132–Ti100": 2.14, "Si118–N132": 2.06, "O115–Ti100": 1.99}, "angles_deg": {"N132–Si118–O115": 71, "Ti100–O115–Si118": 107, "Si118–N132–Ti100": 96, "O115–Ti100–N132": 68}, "imaginary_wavenumber_per_cm": 54, "bonded_neighbours_Å": {"Ti100": "O89 1.86, O11 1.89, O71 1.91, O115 1.99, O50 2.16, N132 2.14", "O115": "H116 0.96, Si118 1.89, Ti100 1.99", "Si118": "C119 1.88, C127 1.90, C123 1.92, O115 1.89, N132 2.06", "N132": "C133 1.47, C131 1.47, Si118 2.06, Ti100 2.14"}, "bader_charges_e": {"Ti100": 2.33, "O115": -1.31, "Si118": 3.0, "N132": -1.29, "sum over the atoms from the gas": 0.27}, "gap_eV": {"r²SCAN+rVV10": 1.58, "HSE06-D3(BJ)": 2.59}, "dipole_e_Å": 0.47}, {"state": "the settled product", "bonded_neighbours_Å": {"Ti100": "O89 1.90, O71 1.92, O50 2.06, O11 2.08, O115 2.14, N132 1.91", "O115": "H116 0.97, Si118 1.71, Ti100 2.14", "Si118": "O115 1.71, C127 1.85, C123 1.85, C119 1.86", "N132": "C133 1.45, C131 1.45, Ti100 1.91"}, "bader_charges_e": {"Ti100": 2.3, "O115": -1.43, "Si118": 3.03, "N132": -1.14}, "gap_eV": {"r²SCAN+rVV10": 1.68, "HSE06-D3(BJ)": 2.73}, "dipole_e_Å": 0.83}]}], "rates": {"about": "Rates are by transition-state theory, from each named method's energies on r²SCAN+rVV10's structures, with a value for each temperature. The spread is the range of the methods' logarithms. rev-vdW-DF2 and optB88-vdW are close kin, so their agreement shows little. Gases are ideal, with their translation, rigid rotation, symmetry number and spin. Calculated vibrations are r²SCAN+rVV10's harmonic ones, of the whole molecule and of the surface's light atoms that it engages. A small imaginary one counts as real, and any under 50 cm⁻¹ is raised to that. Estimated vibrations come from a rule of ours, which turns a gas's rigid motions into soft vibrations and is fitted to calculated ones, so their prefactors are only typical ones. On 919 calculated states, most of them outside that fit, it misses the free energy's thermal part by 12% on average (about 13-fold in a rate at 280 °C), and by far more with bulky ligands, so it's shifted to match a like calculated state where there is one. Every site is taken to cover 0.2 nm², to match the calculated one, to ignore its neighbours and to trap each molecule that strikes it while it's empty. Desorption follows from that by detailed balance. “At once” marks a constant over kT/h, about 10¹³ s⁻¹, where this theory fails and no spread is given. A reaction's rate is how fast an unreacted site is converted for good, if that were its only reaction. A product can fall back until its by-product leaves, or until a further step uses it up, which is assumed to take a second. Only the time that a site spends unreacted is counted, so a rate can exceed that step's. A reaction with no barrier, whose product lies below the bound molecule, is taken straight from the gas, with no wait as that molecule, so its rate is an upper limit. The rate includes the wait for a molecule, so it can't exceed the collisions, and methods that all reach that limit may still differ on the barrier. Tunnelling, other conformers and a weakly bound molecule's free gliding are left out, so the spread isn't the whole error. These are single steps on an ideal face, and not rates of growth.", "celsius": [150, 250, 350, 450], "gas_pressure_Pa": 10, "log10_collisions_with_a_site_per_second": [4.4, 4.3, 4.3, 4.3], "the_whole_molecule": {"vibrations": "calculated", "entropy_of_adsorption_J_per_mol_K_at_250_C_and_1_bar": -210, "desorption": {"log10_prefactor_per_second_at_250_C": 19.1, "arrhenius_activation_energy_eV_at_250_C": {"r²SCAN+rVV10": 1.08, "rev-vdW-DF2": 0.85, "optB88-vdW": 1.12, "HSE06-D3(BJ)": 1.14, "ωB97M-V": 1.15}, "log10_rate_constant_per_second": {"r²SCAN+rVV10": [6.2, 8.7, 10.4, 11.5], "rev-vdW-DF2": [8.9, 10.9, 12.2, 13.1], "optB88-vdW": [5.7, 8.3, 10.0, 11.2], "HSE06-D3(BJ)": [5.5, 8.2, 9.9, 11.1], "ωB97M-V": [5.4, 8.1, 9.8, 11.1], "spread": [3.5, 2.8, 2.4, 2.0]}}, "log10_share_of_sites_taken_if_it_did_not_react": {"r²SCAN+rVV10": [-1.8, -4.4, -6.1, -7.3], "rev-vdW-DF2": [-4.5, -6.6, -7.9, -8.8], "optB88-vdW": [-1.3, -3.9, -5.7, -7.0], "HSE06-D3(BJ)": [-1.2, -3.8, -5.6, -6.9], "ωB97M-V": [-1.1, -3.7, -5.5, -6.8], "spread": [3.4, 2.9, 2.4, 2.0]}}, "reactions": [{"equation": "O–H* + SiMe₃(NMe₂) → O–SiMe₃* + HNMe₂", "vibrations": "calculated", "over_its_transition_state_from_the_bound_molecule": {"log10_prefactor_per_second_at_250_C": 12.7, "arrhenius_activation_energy_eV_at_250_C": {"r²SCAN+rVV10": 0.46, "rev-vdW-DF2": 0.31, "optB88-vdW": 0.3, "HSE06-D3(BJ)": 0.41}, "log10_rate_constant_per_second": {"r²SCAN+rVV10": [7.2, 8.3, 9.0, 9.5], "rev-vdW-DF2": [9.1, 9.8, 10.2, 10.6], "optB88-vdW": [9.1, 9.8, 10.3, 10.6], "HSE06-D3(BJ)": [7.9, 8.8, 9.4, 9.9], "spread": [1.9, 1.5, 1.3, 1.1]}}, "log10_reverse_rate_constant_per_second": {"r²SCAN+rVV10": [0.7, 2.7, 4.0, 5.0], "rev-vdW-DF2": [1.8, 3.6, 4.8, 5.6], "optB88-vdW": [1.4, 3.2, 4.5, 5.4], "HSE06-D3(BJ)": [0.3, 2.3, 3.7, 4.7], "spread": [1.5, 1.3, 1.1, 0.9]}, "desorption_of_its_by_product": {"log10_rate_constant_per_second": {"r²SCAN+rVV10": [12.5, "at once", "at once", "at once"], "rev-vdW-DF2": ["at once", "at once", "at once", "at once"], "optB88-vdW": [11.8, 12.6, "at once", "at once"], "HSE06-D3(BJ)": [12.5, "at once", "at once", "at once"]}}, "log10_chance_that_a_colliding_molecule_reacts_before_it_leaves": {"r²SCAN+rVV10": [0.0, -0.6, -1.4, -2.0], "rev-vdW-DF2": [-0.2, -1.1, -2.0, -2.5], "optB88-vdW": [0.0, 0.0, -0.2, -0.7], "HSE06-D3(BJ)": [0.0, -0.1, -0.6, -1.3], "spread": [0.2, 1.1, 1.8, 1.8]}, "log10_rate_per_site_per_second_if_it_were_the_only_reaction": {"r²SCAN+rVV10": [4.3, 3.8, 2.9, 2.2], "rev-vdW-DF2": [4.1, 3.2, 2.3, 1.7], "optB88-vdW": [4.4, 4.3, 4.1, 3.6], "HSE06-D3(BJ)": [4.4, 4.2, 3.7, 3.0], "spread": [0.3, 1.1, 1.8, 1.9]}}, {"equation": "SiMe₃(NMe₂) → SiC₅H₁₅N(H)*, with what it took from the face in brackets", "note": "No barrier was found on the path to its product. By r²SCAN+rVV10 at 150 °C its product mostly falls back, so its rate rests on the assumed further step, and would be higher if that is quicker.", "vibrations": "calculated", "log10_rate_per_site_per_second_if_it_were_the_only_reaction": {"r²SCAN+rVV10": [1.9, -1.2, -3.4, -4.9], "rev-vdW-DF2": [1.0, -2.0, -4.0, -5.5], "optB88-vdW": [4.2, 1.1, -1.5, -3.3], "HSE06-D3(BJ)": [4.1, 0.8, -1.7, -3.5], "ωB97M-V": [3.1, -0.3, -2.6, -4.3], "spread": [3.2, 3.1, 2.5, 2.2]}}, {"equation": "SiMe₃(NMe₂) → SiMe₃* + NMe₂*", "note": "By r²SCAN+rVV10 at 150 °C its product mostly falls back, so its rate rests on the assumed further step, and would be higher if that is quicker.", "vibrations": "calculated and estimated", "over_its_transition_state_from_the_bound_molecule": {"log10_prefactor_per_second_at_250_C": 12.7, "log10_rate_constant_per_second": {"r²SCAN+rVV10": [1.3, 3.5, 5.0, 6.0], "rev-vdW-DF2": [1.6, 3.7, 5.2, 6.2], "optB88-vdW": [1.0, 3.2, 4.7, 5.8], "HSE06-D3(BJ)": [1.1, 3.3, 4.8, 5.9], "ωB97M-V": [0.2, 2.6, 4.2, 5.4], "spread": [1.4, 1.1, 1.0, 0.8]}}, "log10_rate_per_site_per_second_if_it_were_the_only_reaction": {"r²SCAN+rVV10": [-1.2, -3.7, -5.4, -6.7], "rev-vdW-DF2": [-3.4, -5.4, -6.9, -8.0], "optB88-vdW": [-0.4, -2.5, -4.4, -5.8], "HSE06-D3(BJ)": [-0.2, -2.3, -4.2, -5.7], "ωB97M-V": [-1.5, -3.9, -5.7, -6.9], "spread": [3.2, 3.1, 2.7, 2.3]}}]}, "notes_on_the_results": {"doubts": ["This is one patch of 1.5 nm² of one glass, whose sites differ from each other and from other patches'. It has a hollow about 5 Å deep. In r²SCAN+rVV10 its three water molecules gain 1.35, 1.05 and 0.44 eV in turn, so the last is too weakly bound to stay even in moist air, and the second would probably desorb in a hot, dry reactor."]}, "run_times": ["placing of the adsorbate's starts, by geometry alone: 4 s on 4 vCPUs (AMD EPYC).", "relaxations with a learned potential, and not DFT, 2 runs (139 atoms): 3 to 61 s each on one shared H100.", "anneals by molecular dynamics, and relaxations with a learned potential, and not DFT, 4 runs (129 to 139 atoms): 22 to 54 s each on one shared H100.", "search for poses with the learned potential PET-MAD-S 1.6.0 and D3 (139 atoms): 1,896 s on 16 vCPUs (AMD EPYC).", "r²SCAN+rVV10 relaxation, with the learned potential PET-MAD choosing the steps, 16 runs (117 to 139 atoms): 49 to 298 s each on 16 vCPUs (AMD EPYC, Intel Xeon).", "r²SCAN+rVV10 single point, with a search for lower electronic states, 19 runs (117 to 139 atoms): 99 to 220 s each on 16 vCPUs (AMD EPYC, Intel Xeon).", "r²SCAN+rVV10 relaxation of a molecule in the DFT code, with the learned potential PET-MAD choosing the steps, 2 runs (10 to 22 atoms): 32 to 37 s each on 8 vCPUs (AMD EPYC).", "r²SCAN+rVV10 single point of a molecule in the DFT code, with a search for lower electronic states, 2 runs (10 to 22 atoms): 30 to 38 s each on 8 vCPUs (AMD EPYC).", "search for the step's paths with the learned potential PET-MAD and D3(BJ), 2 runs (139 atoms): 4,383 to 7,298 s each on 16 vCPUs (AMD EPYC).", "first guesses at the step's saddles with the learned potential PET-MAD and D3(BJ), 2 runs (139 atoms): 499 to 530 s each on 16 vCPUs (AMD EPYC).", "searches for saddles and their ends with a learned potential, and not DFT, 6 runs (139 atoms): 20 to 323 s each on one shared H100.", "turning groups about their bonds, with no energies, 2 runs: 2 to 3 s each on 4 vCPUs (AMD EPYC, Intel Xeon).", "checks of the proposed structures with the learned potential PET-MAD and D3(BJ), 2 runs (139 atoms): 231 to 669 s each on 8 vCPUs (AMD EPYC).", "r²SCAN+rVV10 search for saddles and their ends in the DFT code, with the learned potential PET-MAD choosing the steps, 5 runs (139 atoms): 328 to 4,382 s each on 16 vCPUs (AMD EPYC, Intel Xeon).", "rev-vdW-DF2 single point of a molecule in the DFT code, with a search for lower electronic states, 2 runs (10 to 22 atoms): 20 to 22 s each on 8 vCPUs (AMD EPYC).", "optB88-vdW single point of a molecule in the DFT code, with a search for lower electronic states, 2 runs (10 to 22 atoms): 22 to 23 s each on 8 vCPUs (AMD EPYC).", "HSE06-D3(BJ) single point of a molecule in the DFT code, with a search for lower electronic states (22 atoms): 11 s on one H200.", "HSE06-D3(BJ) single point of a molecule in the DFT code, with a search for lower electronic states (10 atoms): 25 s on 8 vCPUs (AMD EPYC).", "rev-vdW-DF2 single point, with a search for lower electronic states, 4 runs (117 to 139 atoms): 51 to 86 s each on 16 vCPUs (AMD EPYC).", "optB88-vdW single point, with a search for lower electronic states, 4 runs (117 to 139 atoms): 52 to 88 s each on 16 vCPUs (AMD EPYC).", "HSE06-D3(BJ) single point, with a search for lower electronic states, 3 runs (117 to 139 atoms): 23 to 28 s each on one H200.", "rev-vdW-DF2 single points on 4 structures in the DFT code, with a search for lower electronic states (139 atoms): 362 s on 16 vCPUs (AMD EPYC).", "optB88-vdW single points on 4 structures in the DFT code, with a search for lower electronic states (139 atoms): 342 s on 16 vCPUs (AMD EPYC).", "HSE06-D3(BJ) single points on 4 structures in the DFT code, with a search for lower electronic states (139 atoms): 96 s on one H100.", "ωB97M-V single point, with a search for lower electronic states, 4 runs (117 to 139 atoms): 44 to 55 s each on one H200.", "ωB97M-V single point of a molecule in the DFT code, with a search for lower electronic states (22 atoms): 17 s on one H200.", "rev-vdW-DF2 single points on 3 structures in the DFT code, with a search for lower electronic states (139 atoms): 219 s on 16 vCPUs (AMD EPYC).", "optB88-vdW single points on 3 structures in the DFT code, with a search for lower electronic states (139 atoms): 196 s on 16 vCPUs (AMD EPYC).", "HSE06-D3(BJ) single points on 3 structures in the DFT code, with a search for lower electronic states (139 atoms): 68 s on one H200.", "ωB97M-V single points on 3 structures in the DFT code, with a search for lower electronic states (139 atoms): 152 s on one H200.", "r²SCAN+rVV10 force constants by finite differences in the DFT code, 11 runs (117 to 139 atoms): 159 to 3,526 s each on 16 vCPUs (AMD EPYC, Intel Xeon).", "r²SCAN+rVV10 force constants by finite differences in the DFT code, 2 runs (10 to 22 atoms): 168 to 930 s each on 8 vCPUs (AMD EPYC).", "HSE06-D3(BJ) single point, with a search for lower electronic states (139 atoms): 23 s on one H100."]}